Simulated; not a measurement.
{"material": "amorphous Sb₂₄Te₃₉Se₃₇", "family": "selector and phase-change alloys", "design": {"base": "Sb", "second": "Se", "second_percent": 37, "third": "Te", "third_percent": 39, "fourth": null, "fourth_percent": 0}, "nominal_atomic_percent": {"Sb": 24.0, "Se": 37.0, "Te": 39.0}, "method": "One cell of this glass, which learned potentials quenched from the melt and DFT then relaxed. One cell's values scatter about the glass's. The melts were cooled under a load, which was chosen to bring six trial glasses near their measured densities. So fast a quench leaves more disorder than a real glass has, and the composition may really crystallise or unmix. VASP then calculated the cells in r²SCAN+rVV10 at one k-point, without spin. A cell counts as relaxed if no force is over 0.15 eV/Å. A learned potential proposes how the ions follow a strain or a field, and directions in which it slides are pinned. That can leave one cell's modulus a fifth too high. The moduli are Voigt's averages, an upper bound. Neighbours are counted within 0.4 Å of the sum of their covalent radii but not across four-membered rings, and their means are over the atoms. The mean bond length averages each kind of bond's median. The formation energy is from the elements' crystals and molecules, whose runs had their own cutoff and k-meshes, with no correction. The electrons' responses are plain r²SCAN's. The spectrum is of independent electrons on a finer mesh, with the empty bands raised by HSE06's shift. Tauc's line is fitted where α is 100,000 to 400,000 per cm. The index is at 1550 nm, from that spectrum alone. The index leaves out the defects' absorption, below the Tauc gap or under 0.25 eV in r²SCAN. A nearly gapless cell's index can be a fifth from the others'.", "check_against_measurements": {"summary": "Against measurements on chalcogenide films and glasses, this method's mean error, and its root-mean-square error in a change, were: density 3% low and 4% (32 cases, and 1 with no value); Young's modulus 14% low and 20% (32 cases); index 7% high and 11% (18 cases); dielectric constant κ 4% high and 24% (8 cases, and 2 with no value); Tauc gap 22% low and 29% (27 cases). Over amorphous materials of all sorts, they were 1% high and 2% for 50 bond lengths, and 1% high and 13% for 53 coordination numbers. Between like materials the Tauc gap did no better than predicting no change. There were too few cases to judge dielectric constant κ. No formation energy or thermal conductivity was compared.", "properties": {"density": {"bar": "met", "least_change_taken_as_resolved": "10%"}, "Young's modulus": {"bar": "missed, with an error in a change of 20%, against a bar of 13% and 44% for predicting no change", "least_change_taken_as_resolved": "22%"}, "refractive index": {"bar": "missed, with an error in a change of 11%, against a bar of 3.5% and 22% for predicting no change", "least_change_taken_as_resolved": "13%"}, "mean bond length": {"bar": "missed, with an error in a change of 2.7% among films, against a bar of 2% and 22% for predicting no change", "least_change_taken_as_resolved": "4%"}, "mean coordination number": {"bar": "missed, with an error in a change of 13% (15% among films), against a bar of 10% and 69% for predicting no change", "least_change_taken_as_resolved": "17%"}}, "failed": {"Tauc gap, between like materials": "an error in a change of 29%, against a bar of 9% and 24% for predicting no change"}}, "atoms_in_the_cell": {"Sb": 24, "Se": 37, "Te": 39}, "density_g_per_cm3": 5.41, "youngs_modulus_gpa": 18.526, "mean_coordination": 2.34, "mean_bond_length_angstrom": 2.709, "formation_energy_ev_per_atom": -0.049, "bulk_modulus_gpa": 15.915, "shear_modulus_gpa": 7.093, "failures": [], "structure_from_the_learned_potential": {"cubic_cell_side_angstrom": 14.744, "positions_angstrom": {"Sb": [[1.235, 4.319, 4.355], [4.08, 9.402, 6.037], [13.185, 8.861, 9.942], [4.223, 2.483, 2.867], [0.714, 4.795, 0.428], [6.262, 9.716, 9.362], [10.548, 14.505, 14.133], [2.926, 12.19, 11.186], [4.915, 12.346, 14.568], [7.385, 6.509, 11.14], [0.718, 1.771, 12.563], [14.044, 4.965, 10.905], [0.42, 0.683, 5.361], [3.249, 7.253, 13.184], [8.265, 1.724, 2.987], [12.134, 13.942, 9.612], [3.205, 10.522, 2.695], [5.73, 1.728, 14.033], [14.043, 8.16, 14.023], [12.246, 11.267, 14.535], [5.412, 6.236, 7.608], [0.996, 12.383, 7.798], [13.539, 2.294, 8.094], [9.674, 7.553, 7.938]], "Se": [[6.586, 3.286, 1.795], [3.432, 1.784, 0.47], [13.364, 2.578, 5.476], [1.322, 1.92, 3.257], [13.254, 5.689, 13.969], [14.338, 2.19, 0.095], [4.615, 8.957, 14.61], [1.827, 7.392, 0.618], [3.302, 4.901, 2.79], [12.601, 8.502, 1.476], [6.722, 8.535, 7.016], [6.663, 14.192, 0.265], [9.589, 11.69, 14.203], [5.385, 9.535, 3.702], [3.254, 6.901, 6.228], [13.258, 1.925, 11.213], [3.332, 3.042, 6.476], [2.524, 13.359, 13.846], [14.139, 5.171, 2.692], [0.094, 4.491, 8.413], [14.281, 13.352, 4.011], [6.841, 0.572, 5.006], [1.881, 10.497, 4.918], [4.862, 7.606, 10.068], [1.562, 4.222, 12.011], [8.602, 8.912, 10.251], [4.818, 5.349, 14.013], [14.319, 12.361, 9.983], [8.154, 5.369, 8.91], [12.665, 13.427, 13.077], [9.177, 0.072, 11.977], [5.411, 11.808, 11.935], [0.382, 7.387, 10.848], [1.702, 10.117, 12.168], [11.921, 9.357, 12.767], [4.11, 0.764, 12.096], [11.573, 6.839, 9.705]], "Te": [[8.564, 5.393, 0.074], [1.041, 11.196, 14.477], [8.28, 8.074, 0.892], [3.62, 13.361, 2.844], [5.795, 14.736, 10.383], [6.903, 9.083, 13.473], [0.87, 13.56, 1.823], [6.243, 12.848, 4.345], [8.466, 3.354, 5.382], [14.128, 7.431, 5.005], [10.494, 11.733, 10.342], [12.427, 13.464, 6.786], [5.093, 12.331, 6.819], [11.24, 10.097, 6.875], [3.882, 0.462, 6.607], [2.755, 10.392, 8.87], [11.674, 2.557, 13.564], [9.957, 5.857, 12.495], [10.943, 3.35, 8.59], [8.254, 12.519, 8.954], [12.258, 0.958, 2.45], [8.715, 11.29, 6.393], [10.763, 3.144, 1.548], [3.801, 3.626, 8.992], [14.411, 9.449, 3.059], [10.167, 10.336, 3.823], [9.172, 2.726, 12.211], [14.237, 9.203, 7.165], [6.344, 2.464, 9.079], [8.575, 7.564, 4.382], [9.53, 0.904, 8.623], [10.062, 14.655, 5.877], [10.509, 13.683, 3.038], [11.709, 5.773, 6.424], [2.18, 0.036, 8.747], [6.612, 5.292, 4.853], [5.522, 4.228, 11.782], [8.399, 11.204, 1.723], [10.738, 6.051, 3.825]]}}, "structure_relaxed_by_dft": {"cubic_cell_side_angstrom": 14.92, "positions_angstrom": {"Sb": [[1.334, 4.429, 4.184], [4.16, 9.557, 6.128], [13.422, 9.094, 10.429], [4.317, 2.46, 2.745], [0.714, 4.793, 0.305], [6.168, 9.696, 9.251], [10.684, 14.812, 14.077], [2.904, 12.313, 11.162], [4.815, 12.443, 14.526], [7.133, 6.585, 11.525], [0.613, 1.83, 12.598], [14.205, 5.092, 10.974], [0.466, 0.873, 5.377], [3.442, 7.416, 13.466], [8.268, 1.603, 3.177], [12.201, 14.116, 10.097], [3.082, 10.587, 2.79], [5.701, 1.63, 14.006], [14.456, 8.267, 14.244], [12.684, 11.578, 14.543], [5.381, 6.281, 7.627], [0.704, 12.379, 7.934], [13.82, 2.461, 8.108], [9.601, 7.734, 8.584]], "Se": [[6.739, 3.101, 1.739], [3.452, 1.771, 0.375], [13.559, 2.768, 5.494], [1.331, 1.982, 3.18], [13.474, 5.872, 14.103], [14.482, 2.324, 0.003], [4.766, 9.057, 0.101], [1.83, 7.513, 0.635], [3.428, 4.903, 2.62], [12.874, 8.911, 1.419], [6.9, 8.444, 7.013], [6.593, 14.254, 0.031], [9.955, 12.044, 14.419], [5.344, 9.702, 3.729], [3.358, 7.03, 6.174], [13.337, 2.062, 11.257], [3.073, 2.838, 6.451], [2.42, 13.558, 13.86], [14.392, 5.269, 2.582], [0.248, 4.658, 8.505], [14.563, 13.544, 4.162], [6.658, 0.402, 4.895], [1.932, 10.612, 5.141], [4.689, 7.675, 9.939], [1.525, 4.258, 12.072], [8.408, 9.166, 10.553], [4.924, 5.445, 14.213], [14.481, 12.667, 10.296], [8.255, 5.581, 9.359], [12.896, 13.815, 13.031], [9.436, 0.129, 11.763], [5.38, 11.904, 11.924], [0.442, 7.477, 11.087], [1.717, 10.242, 12.246], [12.129, 9.623, 12.843], [4.075, 0.758, 12.074], [11.666, 7.184, 10.264]], "Te": [[8.727, 5.814, 0.56], [1.116, 11.371, 14.528], [8.707, 8.567, 1.028], [3.539, 13.4, 2.803], [5.827, 0.174, 10.345], [7.045, 9.479, 13.952], [0.785, 13.711, 1.854], [6.268, 12.819, 4.203], [8.106, 3.176, 5.639], [14.116, 7.65, 4.996], [10.63, 11.75, 10.441], [12.76, 13.827, 7.055], [5.541, 12.5, 6.865], [11.479, 10.297, 7.286], [3.806, 0.268, 6.633], [2.558, 10.459, 8.926], [11.68, 2.744, 13.624], [9.654, 5.89, 12.886], [11.236, 3.581, 8.659], [8.405, 12.742, 9.031], [12.316, 0.665, 1.92], [8.964, 11.355, 6.37], [10.805, 3.02, 1.494], [3.422, 3.576, 8.893], [14.632, 9.677, 3.167], [10.908, 10.091, 4.52], [9.258, 2.787, 12.153], [14.344, 9.178, 7.281], [6.079, 2.677, 9.118], [9.095, 7.096, 4.343], [9.359, 0.422, 8.501], [10.352, 14.592, 5.961], [11.538, 13.085, 3.171], [11.772, 5.782, 7.074], [2.054, 14.764, 8.736], [6.73, 5.321, 4.802], [5.373, 4.297, 11.887], [9.14, 12.363, 1.932], [11.023, 5.232, 4.432]]}}, "run_times": ["melt and quench on a learned NEP in LAMMPS, and an anneal on PET-MAD-S 1.6, 6 runs (100 atoms): 1,031 to 1,095 s each on 4 vCPUs (AMD EPYC).", "r²SCAN+rVV10 relaxation in VASP, 6 runs (100 atoms): 901 to 1,403 s each on 16 vCPUs (AMD EPYC, Intel Xeon).", "a step, with no result, 4 runs: 85 to 182 s each on 16 vCPUs (AMD EPYC, Intel Xeon).", "r²SCAN+rVV10 elastic constants in VASP, 6 runs (100 atoms): 930 to 1,779 s each on 16 vCPUs (AMD EPYC, Intel Xeon).", "HSE06 levels in VASP, 4 runs (100 atoms): 212 to 303 s each on 16 vCPUs (AMD EPYC, Intel Xeon).", "r²SCAN optical spectrum in VASP, 4 runs (100 atoms): 396 to 916 s each on 16 vCPUs (AMD EPYC, Intel Xeon)."]}